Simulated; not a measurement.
{"formula": "TeO2", "space_group": "P4_12_12", "property": "point defect", "of": {"defect": "interstitial H"}, "method": {"name": "r²SCAN supercell at one k-point, searched from several starting structures in PBEsol, corrected for its size, and set against HSE06's band edges, with the energies of the states that are stable or nearly so from a larger supercell of 96 atoms", "program": "VASP 6.6.1, with our DFT code for the band edges and the permittivity, and pydefect 0.10.1 for the correction", "known_error": "This sort of defect wasn't checked systematically, but donors' levels deeper than 0.1 eV were 0.4 eV from measured ones on average, and anion vacancies' 0.6 eV; formation energies were 0.5 eV off for Schottky and Frenkel pairs, nearly all in halides, and a like calculation of neutral oxygen vacancies was 0.8 eV off; those tests had no larger supercell."}, "notes": ["Charges from +1 to −1 were calculated, in a supercell of 48 atoms whose images lie 9.7 Å apart. There, at one mean-value k-point, away from Γ, VASP relaxed 13 defect structures with PBEsol, and then, with r²SCAN, the best at each charge that the defect held. A relaxation stops, often at its first step in the second functional, once it is predicted to gain under 4 meV more in the first or 8 meV in the second, and that gain is counted. One that runs out of steps may have up to 50 meV left. The size correction (after Kumagai and Oba) uses a static permittivity of 20 to 24 by axis.", "The remaining notes are on the crystal's structure and ground state.", "The gap in r²SCAN is typically 20 to 30% too narrow, by our tests."], "caution": "Some of these results are doubtful; see the notes after them.", "structure": {"cell": {"a": 4.845, "c": 7.704}, "sites": [["Te", "4a", 0.0299, 0.0299, 0], ["O", "8b", 0.1388, 0.262, 0.184]], "relaxed_in": "r²SCAN", "starting_structure": "a measured one from the Crystallography Open Database"}, "values": {"host_band_gap_eV": 4.16, "stable_charges": [1, -1], "further_charges_may_be_stable": true, "transition_levels": [{"charges": "+1/-1", "above_valence_band_eV": 3.04, "below_conduction_band_eV": 1.12}], "formation_energy_with_fermi_level_at_valence_band_top_eV": {"+1": -1.47, "-1": 4.61}, "formation_energy_with_fermi_level_in_mid_gap_eV": 0.61, "growth_for_these_energies": {"favours_the_defect": "most", "chemical_potentials_from_elements_at_0_K_eV": {"H": -0.78}, "in_equilibrium_with": ["elemental Te", "solid H₂O from the Materials Project"]}}, "ground_state": {"method": "r²SCAN", "program": "our DFT code", "energy_above_hull_meV_per_atom": 0, "magnetic_order": "none"}, "notes_on_the_results": {"notes": ["Aligned by the mean electrostatic potential, HSE06's valence-band top lies 0.50 eV below r²SCAN's, and its conduction-band bottom 0.25 eV above r²SCAN's, whose gap is 3.41 eV with the supercell's settings. These values leave out spin–orbit coupling, which narrows the ground state's gap by 0.09 eV. Unless it is said below, a deep level stays put while those edges move, so its depth changes by that edge's shift.", "With r²SCAN, VASP also relaxed the states that are stable or nearly so in a larger supercell, of 96 atoms whose images lie 12.4 Å apart, and corrected them likewise. That changed their energies by +0.03 eV at +1, −0.01 eV at 0, +0.04 eV at 0 with the electron trapped and −0.05 eV at −1. The results include those changes, while the structures, the relaxation that follows a capture and any other state's energy are the first cell's. Counting from the valence-band top, the first cell alone gave (+1/0) at 3.05 eV; (0/−1) unsettled at 3.11 eV.", "The level (+1/−1) takes more than one electron at once, but there the charge 0 lies 0.02 eV higher with its electron self-trapped (and its self-interaction taken out), so near that a negative U isn't shown.", "At a charge of +1, it has 1 O at 0.97 Å. At a charge of −1, it has 1 O at 0.99 Å, and one O atom has moved 1.1 Å towards it.", "From H₂ gas at 1000 K and 1 bar, whatever else that would form, H⁺ costs −1.53 eV with the Fermi level at the valence-band top.", "The following capture's numbers are only for information, and aren't settled, since one of its two states is never stable. At a charge of 0 the defect can capture a hole from the valence-band top, which frees 3.06 eV. The atoms then move, by 6.2 amu^½ Å in mass-weighted distance, and give 1.96 eV to phonons, so the emission peaks at 1.10 eV. Of that relaxation, 0.32 eV is the correction for the cell's size, mostly for the ions' polarisation beyond it. The motion and its forces are only those within the cell. By the forces that set off that motion, the phonons' mean energy is 36 meV, and so the Huang–Rhys factor is 55. That makes the band 0.62 eV wide at half its height in the cold, and 0.80 eV at 300 K. The two states' parabolas cross 0.16 eV up, which is the classical barrier to capture without light. Any error in HSE06's gap passes into these energies. This capture is at the level (+1/0), 3.06 eV above the valence-band top and 1.10 eV below the conduction-band bottom. That isn't among the levels above, since the state at a charge of 0 misses being stable by 0.02 eV where it comes nearest. In that state the electron traps itself. 49% of its orbital is on one Te, with 22% in all on two O nearby. The Te's 4 bonds to O, of 1.87 to 2.12 Å, lengthen by between 0.01 and 0.65 Å. Another bond of 2.46 Å, between one O and one Te, shortens by 0.38 Å.", "In r²SCAN the lowest state at a charge of −1 came from the proton's own structure, and lies 0.32 eV below the best from the other starting structures. From +1 to that state the H stays bonded to O, and one Te–O bond lengthens from 1.99 to 2.81 Å.", "H is bonded at −1 as it is at +1, so it isn't a hydride there, and the two electrons are on the host.", "With the Fermi level at the valence-band top, the formation energy is 1.59 eV at a charge of 0. By these runs that charge is never stable.", "H₂ and O₂ are taken as no richer than at 1000 K and 1 bar, and all else is at 0 K. Steam and hydrogen's other gaseous compounds are counted only as solids at 0 K, so in a crystal that hydrogen reduces easily the true formation energy is higher. With the Fermi level less than 1.47 eV above the valence-band top its energy is below zero, so it would form until it had pushed the Fermi level back.", "Only the nearest neighbours are listed, so longer bonds may be left out. HSE06 often makes so wide a gap too narrow, by a few tenths of an eV or, in the widest, by over 2 eV, so levels may lie further from one edge or both than is given, and one just inside the true gap may be missed. The edges' error also passes into the formation energies of charged states, and of those with a shallow or localised carrier.", "Another form of this crystal is 1 meV per atom lower, so this one may be unstable to a distortion that this supercell can't hold."]}, "run_times": {"this_property": ["Our DFT code, r²SCAN single point (12 atoms, 75 k-points): 4 s on 4 vCPUs (AMD EPYC).", "Our DFT code, HSE06 single point with band energies (12 atoms, 32 k-points, bands at 2 k-points): 31 s on 16 vCPUs (Intel Xeon).", "Our DFT code, r²SCAN single point with band energies (12 atoms, 108 k-points, bands at 4 k-points): 9 s on 4 vCPUs (Intel Xeon).", "Our DFT code, r²SCAN DFPT Γ-point phonons, permittivity and Born charges with their ground state (12 atoms, 75 k-points, 75-point k-mesh for the density and further k-points of its own for the field's response): 18 s on 16 vCPUs (AMD EPYC).", "pydefect, finite-size charge corrections, 22 runs: 2 to 3 s each on 4 vCPUs, summing to 49 s.", "Its runs, timed or not, include those on the perfect crystal, and any on an element, but not those behind its hull of competing phases."]}}